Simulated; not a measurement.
{"formula": "Sr2InNpO6", "space_group": "P2_1/c", "property": "Bader charges", "method": {"name": "r²SCAN+U (U = 1 eV on Np), with Bader's analysis of the density", "program": "our DFT code", "known_error": "In our tests on over 100 crystals, our DFT code's and VASP's mean charges of an element differed by 0.01 e in the median, and by about 0.3 e at most, in perchlorates, where our DFT code's match a calculation with all the electrons."}, "notes": ["A Bader charge is not an oxidation state: in a salt it's usually smaller, and in an alloy it also counts how the atoms share the space.", "Our own script averages the atoms' charges, and gives any maximum of the density on a bond between two like atoms of a non-metal or metalloid to those atoms.", "The values leave out spin–orbit coupling.", "The remaining notes are on the crystal's structure and ground state.", "The ground state's moments on neptunium are the spins alone, without the orbital moments that spin–orbit coupling brings. The real moments on neptunium, and their order, may be quite different, or they may vanish.", "With spin–orbit coupling a gap in r²SCAN+U is usually too narrow, so it needn't be nearer the real one than the gap without.", "r²SCAN+U can choose the wrong magnetic order, or give one to a crystal that really has none."], "caution": "The crystal's structure or ground state is in some doubt; see the notes after the results.", "values": {"mean_charges_e": {"Sr": 1.62, "In": 1.96, "Np": 2.64, "O": -1.31}, "mean_basin_volumes_Å3": {"Sr": 16.7, "In": 11.6, "Np": 14.7, "O": 14.4}}, "structure": {"cell": {"a": 5.896, "b": 5.959, "c": 10.191, "beta": 125.24}, "sites": [["Sr", "4e", 0.2383, 0.0403, 0.7484], ["In", "2a", 0, 0, 0], ["Np", "2d", 0.5, 0, 0.5], ["O", "4e", 0.1618, 0.2066, 0.4548], ["O", "4e", 0.2445, 0.712, 0.4517], ["O", "4e", 0.344, 0.0292, 0.2539]], "relaxed_in": "r²SCAN+U (U = 1 eV on Np)", "starting_structure": "a calculated one from the Alexandria database"}, "ground_state": {"method": "r²SCAN+U", "program": "our DFT code", "energy_above_hull_meV_per_atom": 10, "magnetic_order": "antiferromagnetic", "kind_of_order_is_decided_in_this_method": false}, "notes_on_the_results": {"notes": ["The remaining notes are on the crystal's structure and ground state.", "The magnetic order is undecided, since the lowest states are too close to rank with confidence.", "The gap depends on the order: in r²SCAN+U and on the same k-points, another state, with a net moment of 2.0 μB per formula unit, has a gap that is 0.23 eV narrower.", "The ground state's band edges weren't searched for again with spin–orbit coupling, so its gap with that may be too wide."]}, "run_times": {"this_property": ["Our DFT code, r²SCAN+U single point with Bader charges (40 atoms, 80 k-points, spin-polarised): 2.9 min on 16 vCPUs (Intel Xeon)."]}}